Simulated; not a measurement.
{"formula": "Rb3BiO3", "space_group": "P2_13", "property": "relaxed structure and formation energy", "method": {"name": "r²SCAN", "program": "dft", "known_error": "On oxides and halides in our tests, it missed measured formation enthalpies by 0.07 eV per atom and volumes by 1% on average. Its competing phases and elements may have used one too. Put on one zero, their energies agreed within 0.13 meV per atom in nine of ten, but about one magnetic run in fifty ended in another state."}, "notes": ["A learned potential took the relaxation's first steps, and DFT finished it. No distortion of lower symmetry was looked for, except any that an order of spins or orbitals brings, so the crystal may be unstable against one.", "The values with spin–orbit coupling rest on a further run, with no atom moved. All the others leave it out. In our tests on four compounds of Pb, formation energies lay 0.12 eV per atom below measured enthalpies on average without the coupling, and 0.03 below with it.", "The hull is built from a list of measured and predicted phases of these elements, in the same method. Most of those were relaxed by a learned potential and then loosely by DFT, which in a few left the potential's cell as it was.", "Without spin–orbit coupling, which lowers free atoms of Tl, Pb, Bi and Po, the cohesive energy is too high.", "A label such as Rb1 counts that element's sites, in the structure's order.", "The formation energy is relative to bcc Rb, rhombohedral Bi and O₂ molecules."], "caution": "Some of these results are doubtful; see the notes after them.", "values": {"formation_energy_eV_per_atom": -1.473, "energy_above_hull_meV_per_atom": 0, "cohesive_energy_eV_per_atom": 3.34, "band_gap_eV": 3.62, "gap_is_direct": true, "least_direct_gap_eV": 3.62, "density_g_per_cm3": 5.03, "volume_Å3_per_atom": 24.21, "magnetic_order": "none", "formation_energy_with_spin_orbit_eV_per_atom": -1.43, "band_gap_with_spin_orbit_eV": 3.53, "least_direct_gap_with_spin_orbit_eV": 3.53, "dimensions_of_bonding": 3, "is_polar": false, "nearest_neighbours_Å": {"Bi–O": 2.06, "Rb–O": 2.75}, "neighbours": {"Rb1": "3 O at 2.75 Å [RbO₃, with angles of 92°]", "Rb2": "6 O (3 at 2.89 and 3 at 3.08 Å)", "Rb3": "6 O (3 at 2.91 and 3 at 3.05 Å)", "Bi": "3 O at 2.06 Å [BiO₃ trigonal pyramid]", "O": "1 Bi at 2.06 Å and 5 Rb at 2.75 to 3.08 Å"}, "shortest_distances_of_other_pairs_Å": {"Rb–Bi": 3.51, "Rb–Rb": 3.55}, "lowest_mixture_of_other_formulas": [{"formula": "Rb4Bi2O5", "space_group": "P-1", "share_of_atoms": 0.786, "formation_energy_eV_per_atom": -1.461, "structure_is_by_analogy": true}, {"formula": "Rb2O", "space_group": "Fm-3m", "share_of_atoms": 0.214, "formation_energy_eV_per_atom": -1.059, "structure_is_from": "the Materials Project"}], "energy_above_that_mixture_meV_per_atom": -98}, "structure": {"cell": {"a": 8.784}, "sites": [["Rb", "4a", 0.0238, 0.0238, 0.0238], ["Rb", "4a", 0.2856, 0.2856, 0.2856], ["Rb", "4a", 0.7906, 0.7906, 0.7906], ["Bi", "4a", 0.5161, 0.5161, 0.5161], ["O", "12b", 0.0042, 0.214, 0.4405]], "relaxed_in": "r²SCAN", "before_relaxation": {"source": "a calculated one from the Materials Project", "space_group": "P2_13", "cell": {"a": 8.789}, "sites": [["Rb", "4a", 0.0248, 0.0248, 0.0248], ["Rb", "4a", 0.2865, 0.2865, 0.2865], ["Rb", "4a", 0.7914, 0.7914, 0.7914], ["Bi", "4a", 0.5167, 0.5167, 0.5167], ["O", "12b", 0.0046, 0.215, 0.4393]]}}, "notes_on_the_results": {"notes": ["Learned potentials relaxed some other structures of this formula and put them higher, and DFT didn't calculate them, so one may still be lower. The nearest is in space group I-43m, and is estimated to lie about 10 meV per atom higher.", "The relaxed crystal is itself among the listed phases, one from the Materials Project, and the Materials Project or the COD lists a sample in its space group.", "No moments survive from a start with parallel spins.", "The band gap is direct, at a point near k = (0.46, 0.44, 0.46). Here k is in the reciprocal axes of the conventional cell.", "Without spin–orbit coupling, a wide gap in r²SCAN of an oxide of Bi is typically within about 10% of the measured edge of absorption."]}, "run_times": {"relaxation_and_ground_state": ["r²SCAN single point, 3 runs (28 atoms): from 29 s (3×3×3 k-mesh) to 38 s (3×3×3 k-mesh, spin-polarised) on 4 vCPUs (AMD EPYC), summing to 99 s.", "r²SCAN relaxation (28 atoms, 3×3×3 k-mesh, 4 steps): 16 s on 16 vCPUs (AMD EPYC).", "r²SCAN single point with band energies, 3 runs (28 atoms, 3×3×3 k-mesh): from 21 s (bands at 24 k-points) to 29 s (bands at 32 k-points) on 16 vCPUs (AMD EPYC), summing to 76 s.", "r²SCAN+SOC single point with band energies (28 atoms, 3×3×3 k-mesh, bands at 12 k-points): 47 s on 16 vCPUs (AMD EPYC).", "Together these used 44 vCPU-minutes."]}}